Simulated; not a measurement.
{"material": "amorphous Ta₀.₈Si₀.₂O₂.₀₆N₀.₂₃ on Si₃Ge", "family": "amorphous insulators on silicon, germanium and other cubic channels", "design": {"channel": "Si3Ge", "host": "Ta", "guest": "Si", "share": 0.2, "nitrogen": 0.1}, "what": "one cell of amorphous Ta₀.₈Si₀.₂O₂.₀₆N₀.₂₃", "formula": "Ta25N7O64Si6", "method": "Quenched from the melt with the learned potential PET-MAD, which also gave the vibrations, and relaxed with its cell in r²SCAN (our DFT code). The gap with vibrations is from one snapshot, so its difference from the gap at rest is noisy. A gap is at Γ. It passes over one filled level for every 20 anions, and up to as many empty ones that are spread over fewer than ten atoms. The optical permittivity is from r²SCAN in VASP.", "check_against_measurements": {"summary": "This method failed its check, against internal photoemission from one group on 12 channels and photoemission from seven groups on silicon. Between channels, a change in the insulator's conduction edge over the channel's valence edge was 0.68 eV off (root mean square), where 0.5 was allowed and predicting no change gives 0.70. A change of insulator was 0.69 eV off for electrons, against 0.64, and 0.87 for holes, against 0.92. Without silica, both were about twice as far off as predicting no change. Against internal photoemission, the conduction edges of insulators other than silica lay 0.5 eV too low on silicon, on average, and 0.5 eV too high on germanium. Barriers for holes were 0.7 eV too high on average, and Al₂O₃'s and HfO₂'s on silicon 0.9 to 2.3 eV too high. Nine of the alloy channels weren't compared, SiGe among them. The channel's gap, which the barrier for electrons subtracts, is unchecked, as are the density, the permittivity and the bonds.", "properties": {}}, "caveats": ["By our own rule, a cell is partly crystallised if its cations' strongest Bragg peak is over half a perfect crystal's. Glassy ones have 0.15 to 0.4 of it, and some lie between.", "The hybrid's gaps of these glasses can miss those of real films by about 2 eV either way. Silica's is 9.9 eV against a measured 8.9 (Afanas'ev and Stesmans, 2000)."], "quench_ps": 13.8, "partly_crystallised": false, "density_g_cm3": 6.483, "optical_permittivity_zz": 4.001, "gap_ev": {"r2scan": 3.783, "hse06": 4.75, "dielectric_dependent_pbe0": 5.512, "dielectric_dependent_pbe0_with_vibrations": 5.234}, "cations": {"Si": {"anions_around": 4.0, "median_bond_angstrom": 1.619}, "Ta": {"anions_around": 5.64, "median_bond_angstrom": 1.95}}, "largest_force_left_ev_angstrom": 0.013, "structure_from_learned_potential": {"lattice_angstrom": [[11.566, 0.0, 0.0], [0.0, 11.566, 0.0], [0.0, 0.0, 11.566]], "sites_fractional": [["O", 0.8393, 0.4342, 0.3503], ["O", 0.3715, 0.9495, 0.2145], ["O", 0.4079, 0.3206, 0.1383], ["O", 0.1872, 0.8455, 0.2158], ["Ta", 0.8962, 0.8548, 0.7663], ["Ta", 0.8933, 0.6072, 0.3684], ["N", 0.7791, 0.6368, 0.4791], ["Ta", 0.9686, 0.212, 0.557], ["O", 0.7278, 0.1685, 0.8471], ["O", 0.9888, 0.9295, 0.3106], ["Ta", 0.4949, 0.1042, 0.5509], ["O", 0.0479, 0.2602, 0.4073], ["O", 0.0229, 0.3959, 0.8561], ["O", 0.5178, 0.5796, 0.4468], ["O", 0.6136, 0.0201, 0.1977], ["Ta", 0.0565, 0.3114, 0.9861], ["Ta", 0.0421, 0.8906, 0.159], ["Ta", 0.2579, 0.2515, 0.5817], ["N", 0.0283, 0.0383, 0.0817], ["Ta", 0.4164, 0.6201, 0.3222], ["O", 0.7804, 0.7704, 0.8537], ["O", 0.4352, 0.957, 0.6345], ["O", 0.3514, 0.6997, 0.1779], ["Si", 0.8262, 0.7014, 0.0981], ["O", 0.6774, 0.5968, 0.719], ["O", 0.4237, 0.2487, 0.6534], ["O", 0.7905, 0.972, 0.7435], ["O", 0.5168, 0.7712, 0.3155], ["N", 0.3738, 0.761, 0.691], ["N", 0.3237, 0.7179, 0.9545], ["O", 0.6342, 0.3604, 0.2892], ["N", 0.1286, 0.1798, 0.9258], ["O", 0.8498, 0.1744, 0.6651], ["Si", 0.5, 0.8334, 0.6767], ["N", 0.9327, 0.6088, 0.7489], ["O", 0.1691, 0.553, 0.8179], ["O", 0.9902, 0.3642, 0.6229], ["O", 0.0049, 0.9357, 0.8453], ["O", 0.3384, 0.1294, 0.5014], ["N", 0.6341, 0.2206, 0.0654], ["Ta", 0.1957, 0.5266, 0.4297], ["Ta", 0.5091, 0.9265, 0.2816], ["Ta", 0.6877, 0.313, 0.9135], ["Si", 0.6613, 0.0743, 0.0767], ["O", 0.0488, 0.5164, 0.3588], ["O", 0.614, 0.9933, 0.973], ["O", 0.9381, 0.8353, 0.6113], ["Ta", 0.6422, 0.6148, 0.5567], ["O", 0.7978, 0.0446, 0.0763], ["Ta", 0.6155, 0.8287, 0.9552], ["Ta", 0.1443, 0.0187, 0.932], ["O", 0.8894, 0.1812, 0.2281], ["O", 0.7219, 0.7924, 0.0791], ["O", 0.1956, 0.3803, 0.052], ["O", 0.0128, 0.3622, 0.1593], ["O", 0.1389, 0.5486, 0.5851], ["O", 0.2243, 0.9949, 0.7761], ["O", 0.5809, 0.2226, 0.469], ["Ta", 0.2532, 0.8799, 0.6688], ["Si", 0.9091, 0.1238, 0.0982], ["O", 0.6682, 0.437, 0.5511], ["O", 0.2938, 0.9961, 0.0047], ["O", 0.9666, 0.0433, 0.5091], ["Si", 0.3294, 0.3706, 0.0328], ["O", 0.2831, 0.6666, 0.4229], ["O", 0.5854, 0.7723, 0.5847], ["O", 0.1674, 0.7697, 0.7469], ["O", 0.6346, 0.438, 0.0253], ["Ta", 0.0494, 0.4943, 0.7189], ["O", 0.5654, 0.3408, 0.8158], ["O", 0.8312, 0.243, 0.4499], ["O", 0.9869, 0.7338, 0.4102], ["O", 0.9438, 0.7759, 0.101], ["O", 0.626, 0.0959, 0.6551], ["O", 0.5212, 0.0016, 0.4253], ["O", 0.3152, 0.4897, 0.3125], ["Ta", 0.4012, 0.3647, 0.7771], ["O", 0.1224, 0.1708, 0.6121], ["O", 0.5623, 0.8498, 0.7999], ["Ta", 0.5678, 0.3551, 0.1431], ["O", 0.3973, 0.5255, 0.7631], ["Ta", 0.2916, 0.6589, 0.8067], ["O", 0.2451, 0.3491, 0.7164], ["O", 0.3604, 0.2952, 0.917], ["O", 0.4856, 0.8233, 0.0598], ["O", 0.579, 0.6581, 0.9496], ["O", 0.8297, 0.6034, 0.9999], ["Ta", 0.0146, 0.8943, 0.4722], ["Ta", 0.7963, 0.5904, 0.8341], ["Ta", 0.2952, 0.8477, 0.0844], ["Ta", 0.6961, 0.3319, 0.4381], ["O", 0.5088, 0.5474, 0.1884], ["Si", 0.7461, 0.104, 0.7252], ["O", 0.3852, 0.4949, 0.9984], ["O", 0.8233, 0.6444, 0.2275], ["O", 0.1408, 0.8526, 0.0123], ["O", 0.2446, 0.3715, 0.4801], ["O", 0.9056, 0.2338, 0.0093], ["Ta", 0.4521, 0.6357, 0.0503], ["O", 0.1693, 0.895, 0.5252], ["Ta", 0.9486, 0.3178, 0.2956], ["O", 0.7898, 0.423, 0.854]]}, "structure_after_r2scan": {"lattice_angstrom": [[11.506, 0.329, 0.12], [0.329, 11.325, -0.327], [0.12, -0.327, 11.449]], "sites_fractional": [["O", 0.8341, 0.4329, 0.3399], ["O", 0.3609, 0.9616, 0.2296], ["O", 0.3967, 0.3271, 0.137], ["O", 0.1738, 0.8668, 0.2265], ["Ta", 0.9078, 0.8266, 0.7652], ["Ta", 0.9, 0.5931, 0.3651], ["N", 0.7926, 0.6427, 0.4834], ["Ta", 0.9808, 0.2041, 0.5665], ["O", 0.7311, 0.1568, 0.8446], ["O", 0.9587, 0.8911, 0.3119], ["Ta", 0.5065, 0.0971, 0.5383], ["O", 0.0644, 0.2307, 0.4124], ["O", 0.0155, 0.4119, 0.867], ["O", 0.5188, 0.5836, 0.4461], ["O", 0.6001, 0.0382, 0.196], ["Ta", 0.0502, 0.3179, 0.9915], ["Ta", 0.0269, 0.8948, 0.1573], ["Ta", 0.2604, 0.2617, 0.569], ["N", 0.0157, 0.0463, 0.0878], ["Ta", 0.4082, 0.6326, 0.3353], ["O", 0.773, 0.7779, 0.8682], ["O", 0.4295, 0.9635, 0.6321], ["O", 0.3435, 0.705, 0.1782], ["Si", 0.8241, 0.7077, 0.1023], ["O", 0.6761, 0.6071, 0.7156], ["O", 0.4261, 0.2504, 0.6461], ["O", 0.7984, 0.949, 0.7317], ["O", 0.5078, 0.7672, 0.314], ["N", 0.3811, 0.7618, 0.69], ["N", 0.3334, 0.7244, 0.9541], ["O", 0.6217, 0.3569, 0.2905], ["N", 0.1169, 0.179, 0.9239], ["O", 0.857, 0.1579, 0.664], ["Si", 0.4993, 0.8415, 0.6775], ["N", 0.9277, 0.6268, 0.7616], ["O", 0.1705, 0.5641, 0.8265], ["O", 0.9975, 0.3625, 0.6339], ["O", 0.0037, 0.9179, 0.849], ["O", 0.3552, 0.1403, 0.4803], ["N", 0.6247, 0.229, 0.0581], ["Ta", 0.1782, 0.5476, 0.4307], ["Ta", 0.5095, 0.9196, 0.2588], ["Ta", 0.6937, 0.3098, 0.9162], ["Si", 0.6524, 0.0837, 0.0759], ["O", 0.04, 0.4709, 0.3632], ["O", 0.6058, 0.9968, 0.9726], ["O", 0.958, 0.8188, 0.6041], ["Ta", 0.6479, 0.6201, 0.5532], ["O", 0.7912, 0.0535, 0.0725], ["Ta", 0.6199, 0.831, 0.9538], ["Ta", 0.1373, 0.0142, 0.9349], ["O", 0.8692, 0.1966, 0.2352], ["O", 0.7115, 0.7987, 0.0961], ["O", 0.1878, 0.4018, 0.0385], ["O", 0.0392, 0.3192, 0.1679], ["O", 0.1285, 0.5565, 0.5932], ["O", 0.2156, 0.9918, 0.7791], ["O", 0.6025, 0.2112, 0.4684], ["Ta", 0.2556, 0.8805, 0.6588], ["Si", 0.8937, 0.141, 0.1007], ["O", 0.67, 0.4392, 0.5427], ["O", 0.2844, 0.999, 0.0105], ["O", 0.9813, 0.0312, 0.5054], ["Si", 0.3233, 0.3727, 0.0274], ["O", 0.2852, 0.6788, 0.4486], ["O", 0.5922, 0.7831, 0.5807], ["O", 0.1708, 0.7684, 0.7314], ["O", 0.6414, 0.4427, 0.0315], ["Ta", 0.0535, 0.4995, 0.7306], ["O", 0.5653, 0.3378, 0.8222], ["O", 0.853, 0.2546, 0.4584], ["O", 0.0395, 0.6841, 0.405], ["O", 0.9387, 0.7791, 0.0817], ["O", 0.6328, 0.08, 0.6487], ["O", 0.5375, 0.987, 0.4139], ["O", 0.2943, 0.512, 0.3061], ["Ta", 0.4034, 0.362, 0.7787], ["O", 0.1399, 0.1659, 0.6123], ["O", 0.5557, 0.8533, 0.8043], ["Ta", 0.5551, 0.3709, 0.1459], ["O", 0.3995, 0.526, 0.755], ["Ta", 0.2951, 0.6637, 0.8022], ["O", 0.2431, 0.3595, 0.7129], ["O", 0.3529, 0.2856, 0.9105], ["O", 0.4882, 0.8305, 0.0812], ["O", 0.5829, 0.6585, 0.9477], ["O", 0.822, 0.5992, 0.0053], ["Ta", 0.0238, 0.8761, 0.4666], ["Ta", 0.7855, 0.5898, 0.8404], ["Ta", 0.2898, 0.8565, 0.0982], ["Ta", 0.7037, 0.3256, 0.4288], ["O", 0.5005, 0.5476, 0.1898], ["Si", 0.7529, 0.0855, 0.7192], ["O", 0.3937, 0.489, 0.9894], ["O", 0.8381, 0.6551, 0.2313], ["O", 0.1389, 0.8496, 0.0187], ["O", 0.2406, 0.3873, 0.4744], ["O", 0.887, 0.2528, 0.0123], ["Ta", 0.4518, 0.6369, 0.0479], ["O", 0.1787, 0.8905, 0.5116], ["Ta", 0.9673, 0.3109, 0.3112], ["O", 0.7843, 0.423, 0.8401]]}, "run_times": ["r²SCAN and HSE06 on the channel's crystal in our DFT code (8 atoms): 120 s on 16 vCPUs (Intel Xeon).", "melt, quench and vibrations of the glass with PET-MAD, 6 runs (102 atoms): 837 to 2,651 s each on 4 vCPUs (AMD EPYC, Intel Xeon).", "r²SCAN relaxation of the glass in our DFT code, 6 runs (102 atoms): 192 to 663 s each on 16 vCPUs (AMD EPYC, Intel Xeon).", "levels of the glass in our DFT code, once with HSE06 and twice with dielectric-dependent PBE0, 6 runs (102 atoms): 224 to 734 s each on 16 vCPUs (AMD EPYC, Intel Xeon).", "melt and quench of the insulator on the channel with PET-MAD, 10 runs (218 atoms): 1,091 to 1,811 s each on 16 vCPUs (AMD EPYC).", "r²SCAN relaxation of the stack in our DFT code, 10 runs (218 atoms): 218 to 512 s each on 16 vCPUs (AMD EPYC, Intel Xeon)."]}